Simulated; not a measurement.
{"formula": "C4H6S4", "space_group": "P2_1/c", "property": "orbital make-up of the electronic states", "method": {"name": "r²SCAN+rVV10, with Löwdin's projections of the states", "program": "our DFT code", "known_error": "In our tests on 61 crystals, our DFT code and VASP agreed within 0.05 eV on a centre and 1 point on a share nine times in ten, but another choice of orbitals often changes a share by 10 to 60% of itself, and typically moves a centre by 0.1 eV, or by 0.3 for an early metal's d and 0.7 for a metal's p."}, "notes": ["Our DFT code projects the states on free atoms' orbitals, made orthogonal by Löwdin's method, and our own script averages over energy, so counts and shares are approximate.", "A shell's centre is the mean energy of the middle 80% of its filled states, over all its element's atoms, and its marks are the means around their 10% and 90% points. Its count includes its share of the bonds, so a formally empty shell has one too.", "Energies are from the valence-band top, and states are counted down to −12 eV, or −17 for C 2p and S 3p. A shell may have gaps between its marks, so its centre is a mean and needn't be a level. Weight in a distant band can pull a mark far out, and the centre too.", "The shares of the highest filled and the lowest empty state are means over any states that are degenerate with them. Those within 0.3 eV can differ, since a flatter band nearby can outweigh that state.", "The rest of the states lies in shells that aren't named, such as most elements' outer s, or in no orbital, as between the atoms."], "caution": "The crystal's structure or ground state is in some doubt; see the notes after the results.", "values": {"filled_shells": {"C 2p": {"electrons_per_atom": 3.2, "centre_eV": null, "lower_mark_eV": null, "upper_mark_eV": -3.1}, "H 1s": {"electrons_per_atom": 0.6, "centre_eV": -5.44, "lower_mark_eV": -8.5, "upper_mark_eV": -3.1}, "S 3p": {"electrons_per_atom": 4.1, "centre_eV": -2.79, "lower_mark_eV": -7.4, "upper_mark_eV": -0.3}}, "shares_within_0.3_eV_of_the_valence_band_top_percent": {"S 3p": 93, "C 2p": 3, "H 1s": 1, "the rest": 4}, "shares_within_0.3_eV_of_the_conduction_band_bottom_percent": {"S 3p": 62, "C 2p": 32, "H 1s": 2, "the rest": 4}, "shares_of_the_highest_filled_state_percent": {"S 3p": 94, "C 2p": 2, "H 1s": 1, "the rest": 3}, "shares_of_the_lowest_empty_state_percent": {"S 3p": 59, "C 2p": 33, "H 1s": 3, "the rest": 5}}, "structure": {"cell": {"a": 3.839, "b": 11.482, "c": 8.026, "beta": 98.48}, "sites": [["C", "4e", 0.0463, 0.1251, 0.1472], ["C", "4e", 0.419, 0.0061, 0.4096], ["H", "4e", 0.0979, 0.7058, 0.386], ["H", "4e", 0.1273, 0.5498, 0.3741], ["H", "4e", 0.2611, 0.1167, 0.073], ["S", "4e", 0.212, 0.1383, 0.3668], ["S", "4e", 0.4402, 0.5988, 0.7712]], "relaxed_in": "r²SCAN+rVV10", "starting_structure": "a measured one from the Crystallography Open Database"}, "ground_state": {"method": "r²SCAN+rVV10", "program": "our DFT code", "energy_above_hull_meV_per_atom": 152, "magnetic_order": "none"}, "notes_on_the_results": {"notes": ["Part of C 2p lies far down, among the s bands, which pull its lower mark down to −12.4 eV, and can pull its centre too, which comes out at −6.03 eV, so neither is given as a value.", "The remaining notes are on the crystal's structure and ground state.", "Its volume ends 7% smaller than in the measured structure from which it began. The calculation leaves out thermal and zero-point expansion.", "In our tests on crystals of molecules, so narrow a gap in r²SCAN+rVV10 was typically 25 to 40% narrower than HSE06's, which may itself be too narrow."]}, "run_times": {"this_property": ["Our DFT code, r²SCAN+rVV10 single point with density of states (28 atoms, 84 k-points, 525-point k-mesh for the density of states): 38 s on 16 vCPUs (AMD EPYC)."]}}